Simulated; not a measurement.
{"formula": "ZnTe", "space_group": "F-43m", "property": "the optical frequencies, with the atoms that move in each", "method": {"name": "lattice dynamics at Γ, starting from the crystal as relaxed in rVV10", "program": "VASP 6.6.1", "run_in": "rVV10", "as_run": ["VASP calculated the vibrations at Γ from displacements in rVV10, for the relaxed crystal."], "in_general": "The harmonic frequencies at the zone centre of the primitive cell are calculated in the ground state's own method and magnetic order, for a metal or an insulator. They leave out the longitudinal shift, anharmonicity and the rest of the zone, so they can't show that a crystal is stable. Against 15 or more crystals' measurements, r²SCAN's and HSE06's highest frequency was typically 2 or 3% off, more if soft. Our DFT code gives the force constants, or VASP the forces on displaced atoms, from which our own scripts take them. The scripts impose the crystal's symmetry and the acoustic sum rule, and find the modes."}, "notes": ["VASP calculated the vibrations at Γ from displacements in rVV10, for the relaxed crystal."], "structure": {"cell": {"a": 6.205}, "sites": [["Zn", "4a", 0, 0, 0], ["Te", "4c", 0.25, 0.25, 0.25]], "relaxed_in": "rVV10", "starting_structure": "a measured one from the Crystallography Open Database"}, "values": {"lowest_optical_vibration_at_Γ_in_cm⁻¹": 167, "highest_vibration_at_Γ_without_the_longitudinal_shift_in_cm⁻¹": 167}, "notes_on_the_results": {"notes": ["Optical vibrations at Γ in cm⁻¹: 167 (×3). Its kinetic energy is 66% Zn and 34% Te. In a polar crystal these are the transverse frequencies.", "Each element's frequency in cm⁻¹, if one of its atoms moved in every primitive cell, all in step, with the other atoms held, as a root mean square over sites and directions: Zn 136 and Te 97. The root mean square of all the frequencies at Γ, with the three acoustic ones as zero, is 118 cm⁻¹."]}, "run_times": {"this_calculation": ["VASP, rVV10 forces in one displaced cell for Γ phonons, 2 runs (2 atoms, 9×9×9 k-mesh): 36 to 40 s each on 16 vCPUs (AMD EPYC)."]}}